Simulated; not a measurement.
{"formula": "NaPrO2", "space_group": "I4_1/amd", "property": "point defect", "of": {"defect": "Pr on Na's site"}, "method": {"name": "DD-RSH-CAM supercell at one k-point, with the atoms held where r²SCAN left them after a search in PBEsol, and corrected for its size, with the 4f electrons of Pr held in the core, as many as Pr³⁺ has", "program": "VASP 6.6.1, with our DFT code for the band gap and the permittivities, and pydefect 0.10.1 for the correction", "known_error": "This sort of defect wasn't checked systematically, but donors' levels deeper than 0.1 eV were 0.4 eV from measured ones on average, and anion vacancies' 0.2 eV; any level at which the 4f shell of Pr gains or loses an electron is missing, and so is any charge that needs one."}, "notes": ["Charges from +2 to 0 were calculated, in a supercell of 64 atoms whose images lie 9.6 Å apart. There, at one mean-value k-point, away from Γ, VASP relaxed ten defect structures with PBEsol, and then, with r²SCAN, the best at each charge that the defect held. A relaxation stops, often at its first step in the second functional, once it is predicted to gain under 4 meV more in the first or 8 meV in the second, and that gain is counted. One that runs out of steps may have up to 50 meV left. The size correction (after Kumagai and Oba) uses a static permittivity of 14 to 27 by axis.", "Only the nearest neighbours are listed, so longer bonds may be left out.", "In our tests on nine oxides of Zn, Cd or main-group metals, DD-RSH-CAM's gap was always wider than the measured one, by 0.7 eV on average. So this gap may be too wide, and levels may lie nearer one edge or both than is given.", "The remaining notes are on the crystal's structure and ground state.", "Pr is calculated as trivalent, with its 4f electrons held in the core, so their moment and levels are left out. Its PAW file is pslibrary's, regenerated with an added f projector that was set by agreement with VASP.", "Pr's filled 4f level can really lie above the anions' bands, and narrow the gap greatly.", "The gap in r²SCAN is usually too narrow, unless a real 4f level lies inside it."], "caution": "Some of these results are doubtful; see the notes after them.", "values": {"host_band_gap_eV": 6.3, "stable_charges": [2, 1, 0], "further_charges_may_be_stable": true, "transition_levels": [{"charges": "+2/+1", "above_valence_band_eV": 5.57, "below_conduction_band_eV": 0.73}, {"charges": "+1/0", "above_valence_band_eV": 5.82, "below_conduction_band_eV": 0.48}]}, "structure": {"origin_choice": 2, "cell": {"a": 4.784, "c": 11.135}, "sites": [["Na", "4a", 0, 0.75, 0.125], ["Pr", "4b", 0, 0.25, 0.375], ["O", "8e", 0, 0.25, 0.156]], "relaxed_in": "r²SCAN", "starting_structure": "a calculated one from the Materials Project"}, "ground_state": {"method": "r²SCAN", "program": "our DFT code", "energy_above_hull_meV_per_atom": 0, "magnetic_order_without_4f_moments": "none"}, "notes_on_the_results": {"notes": ["VASP then ran DD-RSH-CAM on four of the defect's structures and on the perfect cell, with the atoms held. Those are the states that were stable in r²SCAN or might become so, and the hybrid hasn't tested any other charge. The valence-band top is the perfect cell's highest level, moved by r²SCAN's step from its k-point to the true top, and the gap of 6.3 eV is DD-RSH-CAM's by our DFT code. The 4f electrons of Pr are held in the core, so any band edge, level or trapping that they would bring is left out. DD-RSH-CAM's share of exact exchange falls from 100% at short range to 27% at long range, which is the inverse of the crystal's electronic permittivity, and is half way between at 0.4 Å.", "As the Fermi level rises through the gap, the defect's charge goes from +2 to +1, then 0. (+2/+1) lies 5.57 eV above the valence-band top and 0.73 eV below the conduction-band bottom. (+1/0) lies 5.82 eV above the valence-band top and 0.48 eV below the conduction-band bottom. No negative state was found to be stable in the gap.", "Counting from the valence-band top, the study from r²SCAN's energies, in HSE06's gap of 4.7 eV, has (+2/+1) at 3.87 eV; (+1/0) not settled. That puts (+2/+1) 0.87 eV below HSE06's conduction-band bottom. That study's energy at a charge of +1 isn't plain r²SCAN's, whose self-interaction tends to spread a carrier. The trapped electron's energy is taken from its orbital, as calculated in the same structure without that carrier. Not all of that study's levels are settled.", "At a charge of +2, it has 6 O at 2.37 to 2.78 Å, where Na had 4 O at 2.42 Å. At a charge of +1, with one unpaired electron and 53% of the atoms' spin on one Pr, it has 5 O at 2.47 Å, where Na had 4 O at 2.42 Å. At a charge of 0, it has 5 O at 2.44 to 2.54 Å, where Na had 4 O at 2.42 Å.", "At a charge of +1, DD-RSH-CAM leaves a force of 0.9 eV/Å, net of any in the perfect cell, on an atom, so that state might gain up to some tenths of an eV by relaxing. With self-interaction taken out, the study in r²SCAN traps an electron 0.87 eV from the conduction-band bottom, at a charge of +1. Methods can differ by half an eV or more on such a carrier, even on one structure.", "No run was made at a negative charge, since the search stops where PBEsol shows no level of the defect's own for more electrons, so such a state isn't ruled out.", "The remaining notes are on the crystal's structure and ground state.", "Learned potentials relaxed some other structures of this formula and put them higher, and DFT didn't calculate them, so one may still be lower."]}, "run_times": {"this_property": ["Our DFT code, r²SCAN DFPT permittivity and Born charges with their ground state (8 atoms, 75 k-points, 144-point k-mesh for the field's response in a reduced basis, 384-point k-mesh for the sum of the electric susceptibility): 1.9 min on 4 vCPUs (AMD EPYC).", "Our DFT code, RPA@r²SCAN dielectric matrix at one q-point with its ground state (8 atoms, 9 k-points, 1,144 empty bands, 150 eV screening cutoff): 17 s on 16 vCPUs (Intel Xeon).", "Our DFT code, DD-RSH-CAM single point (8 atoms, 75 k-points): 17 s on 16 vCPUs (Intel Xeon).", "Our DFT code, DD-RSH-CAM's screened stand-in single point with band energies (8 atoms, 75 k-points, bands at 2 k-points): 34 s on 16 vCPUs (Intel Xeon).", "Our DFT code, r²SCAN single point (8 atoms, 75 k-points): 6 s on 4 vCPUs (Intel Xeon).", "Our DFT code, HSE06 single point with band energies (8 atoms, 75 k-points, bands at 2 k-points): 24 s on 16 vCPUs (AMD EPYC).", "Our DFT code, r²SCAN single point with band energies (8 atoms, 147 k-points, bands at 4 k-points): 8 s on 4 vCPUs (Intel Xeon).", "Our DFT code, r²SCAN DFPT Γ-point phonons, permittivity and Born charges with their ground state (8 atoms, 75 k-points, 144-point k-mesh for the field's response in a reduced basis, 384-point k-mesh for the sum of the electric susceptibility): 3.3 min on 4 vCPUs (AMD EPYC).", "pydefect, finite-size charge corrections, 17 runs: 2 to 8 s each on 4 vCPUs, summing to 57 s.", "Its runs, timed or not, include those on the perfect crystal, and the semilocal search for the defect's structures."]}}